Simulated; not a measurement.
{"formula": "ScCuAs2", "space_group": "P4/nmm", "property": "Bader charges", "method": {"name": "r²SCAN, with Bader's analysis of the density", "program": "our DFT code", "known_error": "In our tests on over 100 crystals, our DFT code's and VASP's mean charges of an element differed by 0.01 e in the median, and by about 0.3 e at most, in perchlorates, where our DFT code's match a calculation with all the electrons."}, "notes": ["Sites are numbered by element in the order of the structure's list, and are given only where an element's atoms differ by 0.05 e or more.", "A Bader charge is not an oxidation state: in a salt it's usually smaller, and in an alloy it also counts how the atoms share the space.", "Our own script averages the atoms' charges, and gives any maximum of the density on a bond between two like atoms of a non-metal or metalloid to those atoms.", "Electrons between the atoms, as in an electride, count as an atom's unless the density has a maximum there."], "structure": {"origin_choice": 2, "cell": {"a": 3.758, "c": 9.562}, "sites": [["Sc", "2c", 0.25, 0.25, 0.2677], ["Cu", "2a", 0.75, 0.25, 0], ["As", "2b", 0.75, 0.25, 0.5], ["As", "2c", 0.25, 0.25, 0.83]], "relaxed_in": "r²SCAN", "starting_structure": "a calculated one from the Open Quantum Materials Database"}, "values": {"mean_charges_e": {"Sc": 1.62, "Cu": 0.11, "As": -0.87}, "charges_of_unlike_sites_e": {"As1": -0.6, "As2": -1.14}, "mean_basin_volumes_Å3": {"Sc": 11.0, "Cu": 12.6, "As": 21.9}}, "ground_state": {"method": "r²SCAN", "program": "our DFT code", "energy_above_hull_meV_per_atom": 14, "magnetic_order": "none"}, "run_times": {"this_property": ["Our DFT code, r²SCAN single point with Bader charges (8 atoms, 726 k-points): 17 s on 4 vCPUs (AMD EPYC)."]}}